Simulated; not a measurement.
{"formula": "Ca4HfTa3N8", "space_group": "R-3m", "property": "relaxed structure and formation energy", "method": {"name": "r²SCAN", "program": "dft", "known_error": "On compounds other than oxides and halides in our tests, it missed measured formation enthalpies by 0.06 eV per atom and volumes by 1.6% on average. Its competing phases and elements may have used one too. Put on one zero, their energies agreed within 0.13 meV per atom in nine of ten, but about one magnetic run in fifty ended in another state."}, "notes": ["A learned potential took the relaxation's first steps, and DFT finished it. No distortion of lower symmetry was looked for, except any that an order of spins or orbitals brings, so the crystal may be unstable against one.", "The values with spin–orbit coupling rest on a further run, with no atom moved. All the others leave it out.", "The hull is built from a list of measured and predicted phases of these elements, in the same method. Most of those were relaxed by a learned potential and then loosely by DFT, which in a few left the potential's cell as it was.", "In our tests the cohesive energies of 22 transition metals missed by 0.4 eV per atom on average, and a compound carries its elements' errors in proportion.", "The states at the Fermi level are averaged over about 0.1 eV.", "A label such as Ca1 counts that element's sites, in the structure's order.", "The formation energy is relative to fcc Ca, hcp Hf, bcc Ta and N₂ molecules.", "Our list of phases has no other structure of this formula, so none was compared."], "structure": {"cell": {"a": 6.381, "c": 16.646}, "sites": [["Ca", "3a", 0, 0, 0], ["Ca", "9e", 0.5, 0, 0], ["Hf", "3b", 0, 0, 0.5], ["Ta", "9d", 0.5, 0, 0.5], ["N", "6c", 0, 0, 0.2375], ["N", "18h", 0.1635, 0.8365, 0.0961]], "relaxed_in": "r²SCAN", "before_relaxation": {"source": "a calculated one from the Alexandria database", "space_group": "R-3m", "cell": {"a": 6.414, "c": 16.737}, "sites": [["Ca", "3a", 0, 0, 0], ["Ca", "9e", 0.5, 0, 0], ["Hf", "3b", 0, 0, 0.5], ["Ta", "9d", 0.5, 0, 0.5], ["N", "6c", 0, 0, 0.2376], ["N", "18h", 0.1637, 0.8363, 0.096]]}}, "values": {"formation_energy_eV_per_atom": -1.531, "energy_above_hull_meV_per_atom": 10, "cohesive_energy_eV_per_atom": 6.34, "band_gap_eV": 0.0, "states_at_fermi_level_per_eV_per_atom": 0.26, "unenhanced_sommerfeld_coefficient_mJ_per_K2_per_mol_of_atoms": 0.61, "density_g_per_cm3": 8.43, "volume_Å3_per_atom": 12.23, "magnetic_order": "none", "formation_energy_with_spin_orbit_eV_per_atom": -1.527, "band_gap_with_spin_orbit_eV": 0.0, "states_at_fermi_level_with_spin_orbit_per_eV_per_atom": 0.26, "dimensions_of_bonding": 3, "is_polar": false, "nearest_neighbours_Å": {"Ta–N": 2.17, "Hf–N": 2.21, "Ca–N": 2.41}, "neighbours": {"Ca1": "6 N at 2.41 Å [CaN₆ octahedron, angles 81 to 99°]", "Ca2": "6 N (2 at 2.44 and 4 at 2.45 Å) [CaN₆ octahedron, angles 81 to 99°]", "Hf": "6 N at 2.21 Å and 6 Ta at 3.19 Å [HfN₆ octahedron, angles 86 to 94°]", "Ta": "6 N (4 at 2.17 and 2 at 2.19 Å), 2 Hf at 3.19 Å and 4 Ta at 3.19 Å [TaN₆ octahedron, angles 86 to 94°]", "N1": "3 Ta at 2.19 Å and 3 Ca at 2.44 Å", "N2": "2 Ta at 2.17 Å, 1 Hf at 2.21 Å and 3 Ca (1 at 2.41 and 2 at 2.45 Å)"}, "shortest_distances_of_other_pairs_Å": {"Ca–Ca": 3.19, "Ca–Hf": 3.33, "Ca–Ta": 3.33}, "lowest_mixture_of_other_formulas": [{"formula": "Ca2TaN3", "space_group": "Cmc2_1", "share_of_atoms": 0.562, "formation_energy_eV_per_atom": -1.48, "structure_is_by_analogy": true}, {"formula": "CaHfN2", "space_group": "R-3m", "share_of_atoms": 0.25, "formation_energy_eV_per_atom": -1.818, "structure_is_from": "the Materials Project"}, {"formula": "TaN", "space_group": "P-62m", "share_of_atoms": 0.188, "formation_energy_eV_per_atom": -1.359, "structure_is_from": "the Materials Project"}], "energy_above_that_mixture_meV_per_atom": 10}, "notes_on_the_results": {"notes": ["Through its 6 N, Ca1 shares edges with 6 Ca and 6 Ta, and corners with 6 Hf. Through its 6 N, Ca2 shares edges with 6 Ca, 2 Hf and 4 Ta, and corners with 6 Ta. Through its 6 N, Hf shares edges with 6 Ca and 6 Ta, and corners with 6 Ca. Through its 6 N, Ta shares edges with 6 Ca, 2 Hf and 4 Ta, and corners with 6 Ca.", "No lower state came from starting with parallel or opposed spins."]}, "run_times": {"relaxation_and_ground_state": ["The learned potential PET-MAD, first guess at the structure, which DFT may not use (16 atoms): 14 s on 4 vCPUs (AMD EPYC).", "r²SCAN single point, 6 runs (16 atoms): from 14 s (196 k-points, light settings) to 24 s (196 k-points, spin-polarised, light settings) on 4 vCPUs (AMD EPYC), summing to 2.0 min.", "r²SCAN single point, 6 runs: from 17 s (16 atoms, 196 k-points, spin-polarised, light settings) to 51 s (32 atoms, 108 k-points, spin-polarised, light settings) on 16 vCPUs (AMD EPYC), summing to 2.9 min.", "r²SCAN relaxation, 2 runs (16 atoms): 13 s (6×6×6 k-mesh, 6 steps) and 41 s (11×11×11 k-mesh, 3 steps) on 16 vCPUs.", "r²SCAN single point with band energies (16 atoms, 6×6×6 k-mesh, bands at 162 k-points): 21 s on 16 vCPUs (AMD EPYC).", "r²SCAN single point with density of states (16 atoms, 98 k-points, 784-point k-mesh for the density of states): 12 s on 16 vCPUs (AMD EPYC).", "r²SCAN+SOC single point with density of states (16 atoms, 98 k-points, 784-point k-mesh for the density of states): 32 s on 16 vCPUs (AMD EPYC).", "Together these used 87 vCPU-minutes."]}}